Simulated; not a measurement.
{"title": "Next cycle's ligand exchange, on α-cristobalite SiO₂(101) with 4.9 single silanols per nm²: first SiCl₄ binds at O–H and loses Cl as HCl; then H₂O replaces the grafted group's Cl with OH, releasing HCl (three times); and in this step HfCl₄ binds at the grafted group's O–H and loses Cl as HCl", "sort": "next cycle's ligand exchange", "process": "Steps of this sort occur in a precursor's half-cycle of atomic layer deposition. These molecules and this surface are one of many combinations that were calculated for comparison, and need not be a working process.", "equation": "Si–O–H* + HfCl₄ → Si–O–HfCl₃* + HCl", "notation": "A star marks what is bound to the surface. The atoms before a grafted atom count the surface's hydrogens that its ligands have taken, and it may be bonded to more.", "surface": "α-cristobalite SiO₂(101) with 4.9 single silanols per nm², carrying the product of O–H* + SiCl₄ → O–SiCl₃* + HCl, and then of O–SiCl₃* + H₂O → O–SiCl₂(OH)* + HCl, and then of O–SiCl₂(OH)* + H₂O → O–SiCl(OH)₂* + HCl, and then of O–SiCl(OH)₂* + H₂O → O–Si(OH)₃* + HCl. Its Si atom is bonded to one O of the face's own", "molecules": ["SiCl₄, silicon tetrachloride", "H₂O, water", "HfCl₄, hafnium tetrachloride", "HCl, hydrogen chloride"], "series": [{"series": "on α-cristobalite SiO₂(101) with 4.9 single silanols per nm²: first SiCl₄ binds at O–H and loses Cl as HCl; then H₂O replaces the grafted group's Cl with OH, releasing HCl (three times); and in this step MCl₄ binds at the grafted group's O–H and loses Cl as HCl", "what_changes": "the central atom M", "here": "Hf"}, {"series": "on α-cristobalite SiO₂(101) with 4.9 single silanols per nm²: first SiCl₄ binds at O–H and loses Cl as HCl; then H₂O replaces the grafted group's Cl with OH, releasing HCl (three times); and in this step HfL₄ binds at the grafted group's O–H and loses L as HL", "what_changes": "the ligand L", "here": "Cl"}, {"series": "on α-cristobalite SiO₂(101) with 4.9 single silanols per nm², at a grafted M–OH: HfCl₄ binds at O–H and loses Cl as HCl", "what_changes": "the hydroxide or amide that is grafted beneath", "here": "Si(OH)₃"}], "method": {"slab": "The slab was cut from the bulk crystal, with two sheets of tetrahedra. Its lowest layers are held at the bulk's places, and their cut bonds are capped with H. Its top was annealed with the learned potential PET-MAD-S 1.6, and r²SCAN+rVV10 then chose among several forms. The cell has r²SCAN+rVV10's own lattice constants. For this record DFT relaxed all but the 40 held atoms of the slab's 118 (Si₃₃H₁₈O₆₇), in a periodic cell of 12.86 by 12.86 Å at 99° (1.63 nm²) that is 27.5 Å high.", "dft": "Plane-wave PAW DFT in our DFT code, with a cutoff of 540 eV (around which the plane waves fade out), the Γ point alone, Gaussian smearing of 0.01 eV and a dipole correction. Each gas is one molecule in a box, at the same cutoff. Structures were converged on r²SCAN+rVV10's own forces, to 0.03 eV/Å unless a doubt says otherwise, by our optimiser, in which a learned potential only chooses the next point. Each energy is then a single point with a search for lower electronic states, magnetic ones included. The values in HSE06-D3(BJ), rev-vdW-DF2, RPBE and ωB97M-V are such single points on r²SCAN+rVV10's structures, and not those methods' own minima or saddles. RPBE has no dispersion term, so can put a state that dispersion binds, as it does a large adsorbed molecule, far too high.", "search": "Paths were searched with the potential PET-MAD (PET-MAD-S 1.6, learned from r²SCAN without spin), with D3(BJ) added. From 8 choices of reacting atoms it relaxed 224 poses with the bonds half made, tried to climb from 32 of them to saddles, and drove the bonds from 20 other starts, and found 36 paths, repeats included. The choices were of these sorts: at an OH bonded to one Si, with that group's own hydrogen; at an OH bonded to one Si, with the proton of a neighbour, an OH bonded to one Si. A second learned potential made 174 further searches for saddles and relaxed 200 poses of the adsorbed gas. 10 of the lowest paths were then tried in DFT. The record gives one that runs downhill from the gas if there is one, and otherwise the lowest, preferring those without side reactions. Each saddle has a negative curvature in DFT, and was followed down on both sides. A lower path, or another reaction altogether, may exist. Any barrier between the gas and the path's start wasn't searched for in DFT.", "zero_point_terms": "They are harmonic, from the vibrations of 8 atoms at and around the reacting bonds, with all the others held. Each is for r²SCAN+rVV10's own states, and needn't suit a method whose value is between others.", "warnings": "The optimiser's points go through the program's interface for dynamics, which can warn of a trajectory's energy whenever the search jumps to an unrelated structure. A real change of electronic state at a given structure shows against its single point, and is then listed as a doubt."}, "known_errors": ["This sort of step missed our check against measurements. Against 4 measured apparent activation energies, of silanes with silica's OH and of water with Al–CH₃, with zero-point terms added, r²SCAN+rVV10 was off by 0.27 eV on average (31% of their mean size), and too low in 2. On the same structures the error was 0.26 eV (30%) in HSE06-D3(BJ), 0.28 eV (33%) in rev-vdW-DF2, 0.48 eV (56%) in RPBE. Of 5 differences over 0.3 eV between those cases, r²SCAN+rVV10 had the right sign in 3, and was off by 0.45 eV (55%) on average. One reference was measured in supercritical CO₂, and one is our slope through two measured rates. No barrier of a metal precursor, or on a nitride, was checked. As a rough test of energies, one molecule's ligand exchanges in r²SCAN+rVV10 released this share of a whole cycle's measured heat, which includes the film's condensation: 72% for Al₂O₃.", "In 97 random steps of this kind, searched with one potential, a second search with twice the tries found a path more than 0.1 eV lower, or one with no barrier, in 16, where barriers averaged 0.9 eV. Three slower ones hadn't ended, and neither search can find a mechanism that wasn't among its routes.", "On our structures, mostly of non-metals, VASP's single points repeated 133 of r²SCAN+rVV10's barriers to 0.008 eV on average (1% of their mean size), and 159 reaction energies to 0.012 eV (1%). A finer k-mesh moved such values by under 0.01 eV on average (under 1%), and by 0.17 eV at most.", "Energies are electronic ones, extrapolated to no smearing, with no zero-point, thermal or entropy terms and no spin–orbit coupling. They hold for this slab and coverage, and the slab's size wasn't varied for this case."], "reacting_bonds": {"site_and_mechanism": "at an OH bonded to one Si, with that group's own hydrogen", "bonds_to_form": ["H113–Cl120", "Hf119–O111"], "bonds_to_break": ["O111–H113"], "bonds_free_to_break_or_stay": ["Hf119–Cl120"]}, "outcome": "One saddle was found on the path. The path's largest rise is from the adsorbed complex to the products apart.", "values": [{"quantity": "barrier", "definition": "The energy of the saddle less that of the adsorbed complex. The path itself starts 0.18 eV above the latter, and no barrier between those two was calculated.", "eV": {"r²SCAN+rVV10": 0.92, "HSE06-D3(BJ)": 0.93, "rev-vdW-DF2": 0.8, "RPBE": 0.55, "ωB97M-V": 1.0}, "agreement": "The slab's 4 methods with dispersion span 0.20 eV, or 22% of r²SCAN+rVV10's value.", "zero_point_term_to_add_eV": {"r²SCAN+rVV10": -0.12}}, {"quantity": "saddle's energy from the gas", "definition": "The energy of the saddle less that of the reactants apart. It's negative where the saddle lies below the gas's level.", "eV": {"r²SCAN+rVV10": -0.59, "HSE06-D3(BJ)": -0.6, "rev-vdW-DF2": -0.42, "RPBE": 0.54, "ωB97M-V": -0.6}, "agreement": "The slab's 4 methods with dispersion agree on the sign, and span 0.18 eV, or 31% of r²SCAN+rVV10's value. RPBE, without dispersion, has the opposite sign to r²SCAN+rVV10.", "zero_point_term_to_add_eV": {"r²SCAN+rVV10": -0.12}}, {"quantity": "reverse barrier", "definition": "The energy of the saddle less that of the path's end.", "eV": {"r²SCAN+rVV10": 0.35, "HSE06-D3(BJ)": 0.34, "rev-vdW-DF2": 0.28, "RPBE": 0.25, "ωB97M-V": 0.37}, "agreement": "The slab's 4 methods with dispersion span 0.09 eV, or 26% of r²SCAN+rVV10's value.", "zero_point_term_to_add_eV": {"r²SCAN+rVV10": -0.05}}, {"quantity": "largest rise", "definition": "Each method's own largest rise from one state to a later one, between the reactants and the products, among the states that it calculated. In r²SCAN+rVV10 it's from the adsorbed complex to the products apart.", "eV": {"r²SCAN+rVV10": 0.95, "HSE06-D3(BJ)": 0.93, "rev-vdW-DF2": 0.8, "RPBE": 0.55, "ωB97M-V": 1.0}, "agreement": "The slab's 4 methods with dispersion span 0.20 eV, or 21% of r²SCAN+rVV10's value.", "zero_point_term_to_add_eV": {"r²SCAN+rVV10": -0.13}}, {"quantity": "adsorption energy", "definition": "The energy of the adsorbed complex less that of the reactants apart. It's negative where the gas binds, before it reacts. Only places near the reacting sites were searched.", "eV": {"r²SCAN+rVV10": -1.5, "HSE06-D3(BJ)": -1.53, "rev-vdW-DF2": -1.22, "RPBE": -0.01, "ωB97M-V": -1.6}, "agreement": "The slab's 4 methods with dispersion agree on the sign, and span 0.38 eV, or 25% of r²SCAN+rVV10's value.", "zero_point_term_to_add_eV": {"r²SCAN+rVV10": 0.0}}, {"quantity": "reaction energy", "definition": "The energy of the products apart less that of the reactants apart. It's negative where the step releases energy. The surface after was relaxed from this path's end, and may not be in its lowest form.", "eV": {"r²SCAN+rVV10": -0.56, "HSE06-D3(BJ)": -0.64, "rev-vdW-DF2": -0.44, "RPBE": 0.11, "ωB97M-V": -0.67}, "agreement": "The slab's 4 methods with dispersion agree on the sign, and span 0.23 eV, or 41% of r²SCAN+rVV10's value. RPBE, without dispersion, has the opposite sign to r²SCAN+rVV10.", "zero_point_term_to_add_eV": {"r²SCAN+rVV10": -0.13}}, {"quantity": "reaction energy before anything leaves", "definition": "The energy of the path's end less that of the reactants apart.", "eV": {"r²SCAN+rVV10": -0.93, "HSE06-D3(BJ)": -0.94, "rev-vdW-DF2": -0.71, "RPBE": 0.3, "ωB97M-V": -0.97}, "agreement": "The slab's 4 methods with dispersion agree on the sign, and span 0.26 eV, or 28% of r²SCAN+rVV10's value. RPBE, without dispersion, has the opposite sign to r²SCAN+rVV10.", "zero_point_term_to_add_eV": {"r²SCAN+rVV10": -0.07}}, {"quantity": "desorption energy of what leaves", "definition": "The energy of the products apart less that of the path's end. It includes the surface's relaxation afterwards, and no barrier to it was searched for.", "eV": {"r²SCAN+rVV10": 0.38, "HSE06-D3(BJ)": 0.3, "rev-vdW-DF2": 0.26, "RPBE": -0.18, "ωB97M-V": 0.29}, "agreement": "The slab's 4 methods with dispersion agree on the sign, and span 0.12 eV, or 32% of r²SCAN+rVV10's value. RPBE, without dispersion, has the opposite sign to r²SCAN+rVV10.", "zero_point_term_to_add_eV": {"r²SCAN+rVV10": -0.06}}], "rate_constants": {"about": "log₁₀ of rates in s⁻¹ over one saddle at one site, by harmonic transition-state theory. Each takes its method's energies, and r²SCAN+rVV10's quantum vibrations of the atoms that the zero-point terms cover, with those under 50 cm⁻¹ raised to that. The spread is that of the methods with dispersion. It isn't the whole error, since tunnelling, other paths, anharmonic motion and the other atoms' entropy are left out. None is given where a barrier is too low for the theory, or from a molecule that the method binds by under 3kT. They haven't been checked against measurements, and aren't rates of growth or etching.", "tables": [{"of": "From the adsorbed complex over the saddle. The molecule can desorb instead, so this doesn't rank gases by how readily they react.", "rates": [{"celsius": 100, "log10_per_second": {"r²SCAN+rVV10": 2.0, "HSE06-D3(BJ)": 1.9, "rev-vdW-DF2": 3.6, "RPBE": null, "ωB97M-V": 0.9}, "spread_in_decades": 2.7}, {"celsius": 200, "log10_per_second": {"r²SCAN+rVV10": 4.3, "HSE06-D3(BJ)": 4.2, "rev-vdW-DF2": 5.6, "RPBE": null, "ωB97M-V": 3.5}, "spread_in_decades": 2.1}, {"celsius": 300, "log10_per_second": {"r²SCAN+rVV10": 5.8, "HSE06-D3(BJ)": 5.7, "rev-vdW-DF2": 6.9, "RPBE": null, "ωB97M-V": 5.1}, "spread_in_decades": 1.8}, {"celsius": 400, "log10_per_second": {"r²SCAN+rVV10": 6.9, "HSE06-D3(BJ)": 6.8, "rev-vdW-DF2": 7.8, "RPBE": null, "ωB97M-V": 6.3}, "spread_in_decades": 1.5}]}, {"of": "Backwards from the path's end over the saddle. The molecule can desorb instead, so this doesn't rank gases by how readily they react.", "rates": [{"celsius": 100, "log10_per_second": {"r²SCAN+rVV10": 8.7, "HSE06-D3(BJ)": 8.8, "rev-vdW-DF2": 9.5, "RPBE": null, "ωB97M-V": 8.4}, "spread_in_decades": 1.1}, {"celsius": 200, "log10_per_second": {"r²SCAN+rVV10": 9.6, "HSE06-D3(BJ)": 9.7, "rev-vdW-DF2": 10.2, "RPBE": null, "ωB97M-V": 9.4}, "spread_in_decades": 0.8}, {"celsius": 300, "log10_per_second": {"r²SCAN+rVV10": 10.2, "HSE06-D3(BJ)": 10.3, "rev-vdW-DF2": 10.7, "RPBE": null, "ωB97M-V": 10.0}, "spread_in_decades": 0.7}, {"celsius": 400, "log10_per_second": {"r²SCAN+rVV10": 10.6, "HSE06-D3(BJ)": 10.7, "rev-vdW-DF2": 11.1, "RPBE": null, "ωB97M-V": 10.4}, "spread_in_decades": 0.7}]}]}, "notes": ["A separate search over sites and conformers found no product of this equation alone that lies more than 0.05 eV below this path's."], "states": {"about": "All of these are r²SCAN+rVV10's, unless a key names another method. An atom's number is its place in the cell, and a bonded neighbour is any atom within about 1.3 times the sum of the covalent radii, which at a saddle can be a mere contact. Energies count from the surface before the step, with any arriving gas far away. An imaginary wavenumber is from DFT's curvature along a direction that the optimiser's model gave, so its size is a lower limit. Stiff vibrations are the harmonic ones above 1300 cm⁻¹, of the atoms around the reacting bonds alone. A slab's gap and edges are those of the whole thin slab at its k-points, surface states and underside included, so they aren't the material's own. Where a molecule has no bound empty level, its LUMO is a state of its box. The dipole is the whole cell's, and is positive where its positive end is on top.", "in_order": [{"state": "the surface before the step", "is": "a minimum", "lengths_Å": {"O111–H113": 0.97}, "stiff_vibrations_per_cm": [3587], "bonded_neighbours_Å": {"O111": "H113 0.97, Si110 1.64", "H113": "O111 0.97"}, "bader_charges_e": {"O111": -1.48, "H113": 0.64}, "gap_eV": {"r²SCAN+rVV10": 6.57, "HSE06-D3(BJ)": 7.67}, "band_edges_from_the_vacuum_eV": {"r²SCAN+rVV10": {"highest_filled": -7.95, "lowest_empty": -1.38}, "HSE06-D3(BJ)": {"highest_filled": -8.88, "lowest_empty": -1.21}}, "dipole_e_Å": 0.07}, {"state": "the arriving gas", "is": "a molecule of HfCl₄", "lengths_Å": {"Hf119–Cl120": 2.3}, "bonded_neighbours_Å": {"Hf119": "Cl121 2.30, Cl120 2.30, Cl122 2.30, Cl123 2.30", "Cl120": "Hf119 2.30"}, "bader_charges_e": {"Hf119": 2.39, "Cl120": -0.6}, "homo_lumo_gap_eV": {"r²SCAN+rVV10": 5.88, "HSE06-D3(BJ)": 6.82}}, {"state": "the adsorbed complex", "is": "a minimum off the path, the lowest that was found with the gas whole, which may lie at another site", "energy_eV": -1.5, "lengths_Å": {"Hf119–Cl120": 2.48, "Hf119–O114": 2.23, "Hf119–O100": 2.32}, "stiff_vibrations_per_cm": [3847], "bonded_neighbours_Å": {"O100": "H115 0.97, Si76 1.67, Hf119 2.32", "O114": "H116 1.00, Si110 1.69, Hf119 2.23", "Hf119": "O114 2.23, O100 2.32, Cl122 2.31, Cl123 2.37, Cl121 2.40, Cl120 2.48", "Cl120": "Hf119 2.48"}, "bader_charges_e": {"O100": -1.46, "O114": -1.49, "Hf119": 2.55, "Cl120": -0.69, "sum over the atoms from the gas": -0.04}, "gap_eV": {"r²SCAN+rVV10": 5.17, "HSE06-D3(BJ)": 6.14}, "dipole_e_Å": -0.77, "other_bonds_since_the_reactants": "O100–Hf119 and O114–Hf119 formed"}, {"state": "the path's start", "is": "a minimum", "energy_eV": -1.33, "lengths_Å": {"H113–Cl120": 2.53, "Hf119–O111": 2.32, "O111–H113": 0.97, "Hf119–Cl120": 2.43}, "other_bonds_since_the_reactants": "O103–Hf119 formed"}, {"state": "the saddle", "is": "a saddle", "energy_eV": -0.59, "lengths_Å": {"H113–Cl120": 1.37, "Hf119–O111": 2.03, "O111–H113": 1.55, "Hf119–Cl120": 2.77}, "angles_deg": {"O111–H113–Cl120": 144, "Hf119–Cl120–H113": 62, "H113–O111–Hf119": 85, "Cl120–Hf119–O111": 69}, "imaginary_wavenumber_per_cm": 238, "stiff_vibrations_per_cm": [1940], "bonded_neighbours_Å": {"O111": "Si110 1.63, Hf119 2.03", "H113": "Cl120 1.37", "Hf119": "O111 2.03, O103 2.35, Cl121 2.32, Cl123 2.36, Cl122 2.37, Cl120 2.77", "Cl120": "H113 1.37, Hf119 2.77"}, "bader_charges_e": {"O111": -1.49, "H113": 0.44, "Hf119": 2.55, "Cl120": -0.46}, "gap_eV": {"r²SCAN+rVV10": 5.0, "HSE06-D3(BJ)": 5.99}, "dipole_e_Å": -0.48, "other_bonds_since_the_reactants": "O103–Hf119 formed"}, {"state": "the path's end", "is": "a minimum", "energy_eV": -0.93, "lengths_Å": {"H113–Cl120": 1.35, "Hf119–O111": 1.96, "O111–H113": 2.66, "Hf119–Cl120": 2.8}, "stiff_vibrations_per_cm": [2055], "bonded_neighbours_Å": {"O111": "Si110 1.60, Hf119 1.96", "H113": "Cl120 1.35", "Hf119": "O111 1.96, O103 2.34, Cl121 2.34, Cl123 2.36, Cl122 2.42, Cl120 2.80", "Cl120": "H113 1.35, Hf119 2.80"}, "bader_charges_e": {"O111": -1.51, "H113": 0.44, "Hf119": 2.56, "Cl120": -0.44}, "gap_eV": {"r²SCAN+rVV10": 5.33, "HSE06-D3(BJ)": 6.33}, "dipole_e_Å": -0.42, "other_bonds_since_the_reactants": "O103–Hf119 formed"}, {"state": "the surface after the step", "is": "a minimum", "lengths_Å": {"Hf119–O111": 1.9}, "bonded_neighbours_Å": {"O111": "Si110 1.63, Hf119 1.90", "Hf119": "O111 1.90, O103 2.31, Cl121 2.33, Cl122 2.38, Cl123 2.40"}, "bader_charges_e": {"O111": -1.46, "Hf119": 2.54}, "gap_eV": {"r²SCAN+rVV10": 5.37, "HSE06-D3(BJ)": 6.34}, "band_edges_from_the_vacuum_eV": {"r²SCAN+rVV10": {"highest_filled": -7.93, "lowest_empty": -2.56}, "HSE06-D3(BJ)": {"highest_filled": -8.56, "lowest_empty": -2.22}}, "dipole_e_Å": -0.45, "other_bonds_since_the_reactants": "O103–Hf119 formed"}, {"state": "the leaving gas", "is": "a molecule of HCl", "lengths_Å": {"H113–Cl120": 1.28}, "stiff_vibrations_per_cm": [2972], "bonded_neighbours_Å": {"H113": "Cl120 1.28", "Cl120": "H113 1.28"}, "bader_charges_e": {"H113": 0.29, "Cl120": -0.29}, "homo_lumo_gap_eV": {"r²SCAN+rVV10": 7.77, "HSE06-D3(BJ)": 8.29}}]}, "structures": {"about": "Positions in Å of the reacting groups and the atoms that hold them, with the vacuum along +z. The slab is periodic in its plane, so two bonded atoms may be printed a cell apart. The minima and saddles are r²SCAN+rVV10's.", "the path's start": "O103 4.87 11.32 14.16; Si110 1.06 11.32 15.32; O111 2.53 11.15 16.11; H113 2.55 10.33 16.62; Hf119 4.73 11.85 16.38; Cl120 4.91 9.43 16.62; Cl121 4.25 12.29 18.62; Cl122 7.02 12.32 16.34; Cl123 3.98 13.95 15.47", "the saddle": "O103 4.77 11.52 14.23; Si110 0.94 11.59 15.29; O111 2.41 11.81 15.96; H113 2.90 10.41 16.42; Hf119 4.31 12.40 16.37; Cl120 4.00 9.69 16.81; Cl121 3.84 13.05 18.55; Cl122 6.61 11.95 16.66; Cl123 4.33 14.51 15.31", "the path's end": "O103 4.91 11.68 14.28; Si110 1.03 11.84 15.25; O111 2.46 12.53 15.52; H113 2.24 10.20 16.78; Hf119 4.25 12.66 16.30; Cl120 3.58 10.02 16.93; Cl121 3.63 13.29 18.46; Cl122 6.44 11.74 16.78; Cl123 4.70 14.78 15.36"}, "run_times": ["search for the lowest product with the learned potential PET-MAD and D3(BJ), 5 runs (117 to 123 atoms): 307 to 644 s each on 16 vCPUs (AMD EPYC, Intel Xeon).", "first guesses at the step's saddles with the learned potential PET-MAD and D3(BJ), 5 runs (117 to 123 atoms): 289 to 822 s each on 16 vCPUs (AMD EPYC, Intel Xeon).", "relaxations with a learned potential, and not DFT, 6 runs (115 to 123 atoms): 24 to 37 s each on one shared H100.", "checks of the proposed structures with the learned potential PET-MAD and D3(BJ), 6 runs (117 to 123 atoms): 29 to 502 s each on 8 vCPUs (AMD EPYC, Intel Xeon).", "r²SCAN+rVV10 relaxation in our DFT code, with the learned potential PET-MAD choosing the steps, 30 runs (112 to 123 atoms): 25 to 161 s each on 16 vCPUs (AMD EPYC, Intel Xeon).", "r²SCAN+rVV10 single point in our DFT code, with a search for lower electronic states, 33 runs (112 to 123 atoms): 40 to 155 s each on 16 vCPUs (AMD EPYC, Intel Xeon).", "r²SCAN+rVV10 relaxation of a molecule in our DFT code, with the learned potential PET-MAD choosing the steps, 4 runs (2 to 5 atoms): 12 to 23 s each on 8 vCPUs (AMD EPYC).", "r²SCAN+rVV10 single point of a molecule in our DFT code, with a search for lower electronic states, 4 runs (2 to 5 atoms): 15 to 31 s each on 8 vCPUs (AMD EPYC).", "search for the step's paths with the learned potential PET-MAD and D3(BJ) (123 atoms): 7,974 s on 16 vCPUs (AMD EPYC).", "searches for saddles and their ends with a learned potential, and not DFT, 3 runs (123 atoms): 30 to 414 s each on one shared H100.", "turning groups about their bonds, with no energies: 3 s on 4 vCPUs (AMD EPYC).", "r²SCAN+rVV10 search for saddles and their ends in our DFT code, with the learned potential PET-MAD choosing the steps (123 atoms): 2,255 s on 16 vCPUs (AMD EPYC).", "rev-vdW-DF2 single point of a molecule in our DFT code, with a search for lower electronic states, 2 runs (2 to 5 atoms): 19 to 22 s each on 8 vCPUs (AMD EPYC).", "RPBE single point of a molecule in our DFT code, with a search for lower electronic states, 2 runs (2 to 5 atoms): 8 to 9 s each on 8 vCPUs (AMD EPYC).", "HSE06-D3(BJ) single point of a molecule in our DFT code, with a search for lower electronic states, 2 runs (2 to 5 atoms): 17 to 24 s each on 8 vCPUs (AMD EPYC).", "ωB97M-V single point of a molecule in our DFT code, with a search for lower electronic states, 2 runs (2 to 5 atoms): 46 to 49 s each on 8 vCPUs (AMD EPYC).", "rev-vdW-DF2 single point in our DFT code, with a search for lower electronic states (118 atoms): 51 s on 16 vCPUs (AMD EPYC).", "RPBE single point in our DFT code, with a search for lower electronic states (118 atoms): 31 s on 16 vCPUs (AMD EPYC).", "HSE06-D3(BJ) single point in our DFT code, with a search for lower electronic states (118 atoms): 12 s on one H200.", "ωB97M-V single point in our DFT code, with a search for lower electronic states (118 atoms): 28 s on one H200.", "rev-vdW-DF2 single points on 4 structures in our DFT code, with a search for lower electronic states (123 atoms): 304 s on 16 vCPUs (AMD EPYC).", "RPBE single points on 4 structures in our DFT code, with a search for lower electronic states (123 atoms): 219 s on 16 vCPUs (AMD EPYC).", "HSE06-D3(BJ) single points on 4 structures in our DFT code, with a search for lower electronic states (123 atoms): 58 s on one H200.", "ωB97M-V single points on 4 structures in our DFT code, with a search for lower electronic states (123 atoms): 150 s on one H200.", "r²SCAN+rVV10 force constants by finite differences in our DFT code, 5 runs (118 to 123 atoms): 184 to 671 s each on 16 vCPUs (AMD EPYC, Intel Xeon).", "r²SCAN+rVV10 force constants by finite differences in our DFT code, 2 runs (2 to 5 atoms): 35 to 82 s each on 8 vCPUs (AMD EPYC)."]}